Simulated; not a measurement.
{"formula": "TaCl5", "space_group": "C2/m", "property": "relaxed structure and ground state", "method": {"name": "revPBE+D3", "program": "dft", "in_general": "The crystal is relaxed with density functional theory in a plane-wave PAW code, using revPBE+D3, with spin. That is revPBE, a GGA functional, with the D3(BJ) correction for dispersion forces. DFT starts from a learned potential's guess (PET-MAD or PET-OMat) where that lies near the starting structure, and from the starting structure too where the guess goes far. A few collinear magnetic orders are tried wherever a moment survives, and the relaxation keeps the starting symmetry unless such an order lowers it. All this is at 0 K, for perfectly ordered crystals, without zero-point energy, spin–orbit coupling or a Hubbard U."}, "values": {"volume_Å3_per_atom": 26.33, "density_g_per_cm3": 3.77, "formation_energy_eV_per_atom": -1.451, "band_gap_eV": 2.76, "least_direct_gap_eV": 2.78, "magnetic_order": "none"}, "structure": {"cell": {"a": 18.323, "b": 17.819, "c": 5.806, "beta": 90.47}, "sites": [["Ta", "4g", 0, 0.1105, 0], ["Ta", "8j", 0.1667, 0.3894, 0.4856], ["Cl", "4i", 0.0523, 0, 0.2296], ["Cl", "4i", 0.2811, 0, 0.7412], ["Cl", "4i", 0.3856, 0, 0.2883], ["Cl", "8j", 0.056, 0.1921, 0.2447], ["Cl", "8j", 0.0646, 0.4024, 0.2497], ["Cl", "8j", 0.1021, 0.0974, 0.7695], ["Cl", "8j", 0.1108, 0.3081, 0.7288], ["Cl", "8j", 0.2227, 0.308, 0.2429], ["Cl", "8j", 0.2311, 0.0974, 0.279]], "relaxed_in": "revPBE+D3", "starting_structure": "a measured one from the Crystallography Open Database", "before_relaxation": {"space_group": "C2/m", "cell": {"a": 18.278, "b": 17.766, "c": 5.85, "beta": 90.62}, "sites": [["Ta", "4g", 0, 0.1106, 0], ["Ta", "8j", 0.1667, 0.3893, 0.4772], ["Cl", "4i", 0.052, 0, 0.225], ["Cl", "4i", 0.2806, 0, 0.7446], ["Cl", "4i", 0.3858, 0, 0.3014], ["Cl", "8j", 0.056, 0.1915, 0.2408], ["Cl", "8j", 0.0651, 0.4019, 0.244], ["Cl", "8j", 0.1021, 0.0974, 0.7735], ["Cl", "8j", 0.1109, 0.3089, 0.7155], ["Cl", "8j", 0.2226, 0.3087, 0.2389], ["Cl", "8j", 0.2316, 0.0976, 0.2893]]}}, "measured": ["Measured at 193 K: a = 18.278 Å, b = 17.766 Å, c = 5.850 Å and β = 90.62° (Rabe and Müller, Zeitschrift für Kristallographie - New Crystal Structures 215, 1, 2000; COD 8101222). The relaxed volume is 0.2% smaller. In the measured cell, the relaxed fractional coordinates put every atom within 0.08 Å of its measured place."], "notes_on_the_results": {"notes": ["Relaxed TaCl₅: space group C2/m, 36 atoms in the primitive cell, 26.33 Å³ per atom, 3.77 g/cm³", "Neighbours: Ta1 and Ta2 have 6 Cl at 2.27 to 2.56 Å [TaCl₆ octahedron, uneven bonds, angles 79 to 101°]. Cl1, Cl2 and Cl3 have 2 Ta at 2.56 Å (101° apart). Cl4, Cl5, Cl6, Cl7, Cl8 and Cl9 have 1 Ta at 2.27 to 2.32 Å. The shortest Ta–Ta distance is 3.94 Å.", "The strongest bonds, judged by their lengths, form separate Ta₂Cl₁₀ groups, and the shortest contact between those is Cl–Cl at 3.57 Å.", "Formation energy: −1.451 eV per atom, from bcc Ta (space group Im-3m) and Cl₂ molecules.", "Magnetism: no moments survive from a start with parallel spins.", "Band gap (revPBE+D3): 2.76 eV, indirect, from Γ to the zone-boundary point k = (1, 0, 0). The least direct gap is 2.78 eV, at Γ. Here k is in the reciprocal axes of the conventional cell."]}, "run_times": {"this_calculation": ["The learned potential PET-MAD, first guess at the structure, which DFT may not use (36 atoms): 17 s on 4 vCPUs (AMD EPYC).", "revPBE+D3 single point (36 atoms, 12 k-points, spin-polarised): 26 s on 16 vCPUs (Intel Xeon).", "revPBE+D3 relaxation, 2 runs (36 atoms): 13 s (48 k-points, 2 steps) and 15 s (12 k-points, 8 steps) on 16 vCPUs (AMD EPYC).", "revPBE+D3 single point with band energies, 3 runs (36 atoms, 12 k-points): from 9 s (bands at 20 k-points) to 12 s (bands at 24 k-points) on 16 vCPUs (AMD EPYC), summing to 32 s.", "s-dftd3, D3 dispersion energies at several volumes (36 atoms): 1 s on 4 vCPUs (AMD EPYC).", "Together these used 24 vCPU-minutes."]}}